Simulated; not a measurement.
{"formula": "TaOAt2", "space_group": "C2/m", "property": "refractive index and optical absorption", "method": {"name": "r²SCAN+rVV10 by independent particles, moved to HSE06's gap, without excitons, local fields, phonons or spin–orbit coupling", "program": "dft", "known_error": "In our tests on 54 crystals with direct gaps over 1.2 eV, it missed the refractive index measured below the gap by 3% on average, while Abbe numbers were about a quarter too high, and absorption near the edge was often only half the measured."}, "notes": ["Local fields would lower the index and the absorption most for light polarised perpendicular to its layers. In our tests on four layered semiconductors, that index less the one within the layers was 0.2 to 0.6 too high, so a large birefringence may be half the real one, and a small one many times too small or of the wrong sign. If p, d or f levels of At form a band edge, spin–orbit coupling mixes them, which can brighten a weak or forbidden transition, though not one that parity forbids, and can shrink the spread between polarisations.", "The onsets share the error of HSE06's gap. We have no test on such crystals, and in our tests on other compounds of early transition metals HSE06 was usually wider than the measured gap, mostly an edge of absorption, by 0.4 to 1.0 eV.", "The remaining notes are on the crystal's structure and ground state.", "Nearly all the compounds of At from which the hull is built are copies of like elements' compounds, so a missing competing phase is likelier than usual.", "Spin–orbit coupling, left out unless a result names it, is strong in At. In our r²SCAN tests it raised four astatides' formation energies by 0.2 eV per At atom, lowered KAtF₄'s by as much, and narrowed the astatides' gaps by up to 0.9 eV.", "With spin–orbit coupling a gap in r²SCAN+rVV10 is usually too narrow, so it needn't be nearer the real one than the gap without."], "caution": "Some of these results are doubtful; see the notes after them.", "structure": {"cell": {"a": 15.973, "b": 3.878, "c": 7.629, "beta": 105.45}, "sites": [["Ta", "4i", 0.0005, 0, 0.2987], ["O", "4i", 0.4993, 0, 0.7086], ["At", "4i", 0.1261, 0, 0.0692], ["At", "4i", 0.1567, 0, 0.5897]], "relaxed_in": "r²SCAN+rVV10", "starting_structure": "a guess, made by putting other elements into another crystal's structure, with its cell estimated from like compounds, by learned potentials and a fit to DFT's volumes"}, "values": {"refractive_index_at_long_wavelengths": 2.78, "electronic_permittivity": 7.72, "refractive_index_at_589_nm": 3.14, "refractive_index_at_589_nm_by_polarisation": {"nearly perpendicular to the bc plane": 2.85, "along b": 3.19, "at 3° from c": 3.37}, "birefringence_at_long_wavelengths": 0.39, "birefringence_at_589_nm": 0.522, "abbe_number": null, "onset_of_direct_absorption_at_1_per_μm_eV": 1.56, "onset_above_band_gap_eV": 0.18, "onset_of_direct_absorption_at_10_per_μm_eV": 2.62, "direct_absorption_at_589_nm_per_μm": 7.6, "efficiency_of_an_ideal_solar_cell_0.5_μm_thick_by_direct_absorption_percent": 26.1}, "ground_state": {"method": "r²SCAN+rVV10", "program": "dft", "energy_above_hull_meV_per_atom": 7, "magnetic_order": "none"}, "notes_on_the_results": {"notes": ["Every transition is moved up by 0.51 eV, which makes the least direct gap 1.54 eV, as in HSE06. The band gap in HSE06 is 1.38 eV, and without phonons nothing is absorbed between the two.", "The transition across r²SCAN+rVV10's least direct gap, at Γ, is weak: its Kane energy 2|p|²/m is 0.70 eV, as a mean over polarisations. The first transition at that point whose mean Kane energy is 1 eV or more lies 1.28 eV higher.", "Some polarisation reaches 1 per μm at 1.54 eV, and at 1.92 eV all of them do, a spread of 0.38 eV. The first polarisation lies along c and the last along b, 90° apart.", "Up to 9 eV, the mean ε₂, smoothed by 0.1 eV, has peaks of 8.1 at 3.3 eV and 11 at 5.2 eV.", "Light of 589 nm lies above the direct gap, so the index there is the real part of a complex one, which we haven't tested and which can change fast with the wavelength. The mean index rises by 0.1218 from 656 to 486 nm, for an Abbe number of 17.5, which doesn't count, since the crystal absorbs at or near those wavelengths.", "Sunlight (AM1.5G) offers 33.5 mA/cm² above the band gap of 1.38 eV, of which a film 500 nm thick on a mirror, with no reflection at its front, absorbs 26.2 by direct transitions. With only the radiative loss of a perfect absorber with that gap, a film's efficiency would be 26.1%.", "Spin–orbit coupling, which is left out, narrows the least direct gap by 0.24 eV, and may move the onsets by as much. The absorption at 589 nm could then be much stronger.", "The remaining notes are on the crystal's structure and ground state.", "One compound that might be among its lowest competing phases, Ta₂At₅ (structure by analogy, space group Ia-3d, with 168 atoms in its primitive cell), went uncalculated, so the energy above the hull may be too low.", "At its size, the gap in r²SCAN+rVV10 is typically 20 to 40% too narrow, by our tests, and can be under half the real one."]}, "run_times": {"this_property": ["HSE06 single point with band energies (8 atoms, 80 k-points, bands at 4 k-points): 64 s on 16 vCPUs (Intel Xeon).", "HSE06 single point (8 atoms, 80 k-points): 67 s on 16 vCPUs (Intel Xeon).", "r²SCAN+rVV10 single point with independent-particle optics, 2 runs (8 atoms, 160 k-points): 61 s (1 k-point for the optics, 24 empty bands) and 25 min (51 empty bands, k·p interpolation between the k-points) on 4 vCPUs (Intel Xeon).", "Together these used 2.3 vCPU-hours."]}}